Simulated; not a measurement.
{"formula": "Ta3Nb4Au", "space_group": "Pmmm", "property": "Mössbauer parameters", "of": {"nucleus": "197Au"}, "method": {"name": "r²SCAN", "program": "dft", "known_error": "Those of linear gold(I) were 11 to 38% too small, and those of square-planar gold(III) up to 1.9 mm/s off, most of all where the measured one is near zero."}, "notes": ["Spin–orbit coupling is left out, which can move the gradients at and beside Ta and Au. In our tests it moved some heavy elements' by next to nothing, and Bi's in Bi₂Se₃ by over half.", "The line was fitted to shifts from −1.47 to +2.45 mm/s, so one outside that range may be further off."], "values": {"sites": {"Au": {"isomer_shift_mm_per_s": null, "quadrupole_splitting_mm_per_s": 1.76, "Vzz_1e21_V_per_m2": 15.9, "asymmetry": 0.49, "Vzz_axis": "along a"}}}, "structure": {"cell": {"a": 3.363, "b": 4.7, "c": 9.05}, "sites": [["Ta", "1a", 0, 0, 0], ["Ta", "2r", 0, 0.5, 0.2523], ["Nb", "1f", 0.5, 0.5, 0], ["Nb", "1h", 0.5, 0.5, 0.5], ["Nb", "2s", 0.5, 0, 0.2475], ["Au", "1c", 0, 0, 0.5]], "relaxed_in": "r²SCAN", "starting_structure": "a calculated one from the Alexandria database"}, "ground_state": {"method": "r²SCAN", "program": "dft", "energy_above_hull_meV_per_atom": 52, "magnetic_order": "none"}, "notes_on_the_results": {"notes": ["The parameters are for atoms at rest. Velocities are for the γ ray of 77.3 keV. The splitting has the sign of eQVzz, for the ground level's tabulated quadrupole moment Q of +547 mb (Stone, IAEA, INDC(NDS)-0833, 2021).", "At Au the isomer shift comes out as +5.06 mm/s.", "By Löwdin's projections in the DFT code, Au's d orbitals hold 9.43 electrons, and dxy + dx²−y² − (dxz + dyz)/2 − dz² is −0.04, with z along the axis of Vzz. These counts move charge from anions to cations, so they compare only between sites with like neighbours, and to about 0.03 electron. A positive imbalance makes Vzz more positive, but uneven p orbitals, which aren't counted, often outweigh it.", "The isomer shift is against a source in Pt, from the density at the nucleus by a straight line that is fitted to the measured shifts of 12 sites. It misses those by nearly a fifth of their range, so the shift isn't given as a value."]}, "run_times": {"this_property": ["r²SCAN single point with electric field gradients (8 atoms, 2,856 k-points): 64 s on 4 vCPUs (AMD EPYC).", "r²SCAN single point with electric field gradients on a coarser k-mesh as a check (8 atoms, 1,300 k-points): 2.8 min on 4 vCPUs (Intel Xeon).", "r²SCAN single point (8 atoms, 616 k-points): 34 s on 4 vCPUs (AMD EPYC).", "Together these used 18 vCPU-minutes."]}}